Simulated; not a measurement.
{"formula": "Pt2Te3Se", "space_group": "C2/m", "property": "optical response and colour of a metal", "method": {"name": "r²SCAN+rVV10", "program": "dft", "known_error": "In our tests on 21 metals, its reflectance near 633 nm missed the measured one by 4 percentage points in the median, but by 19 to 28 in copper, TiN and AuAl₂, and in an earlier test by 38 in VN."}, "notes": ["The spectrum is that of independent particles, without local fields or spin–orbit coupling. The free electrons' damping isn't calculated, but taken as 0.1 eV. The transitions between bands are smeared by 0.1 eV, and their lifetimes, which would smooth peaks and dips, are left out.", "A reflectance is a flat surface's at normal incidence, and the colour is that of its mirror reflection in daylight. They and ε are means over polarisations. The film is free-standing and has that mean ε, and the sunlight is AM1.5G. The sphere is far smaller than the wavelength, and a value for a range is a mean over photon energy.", "Local fields would change ε most for light polarised perpendicular to its layers.", "The lowest plasmon is taken as the first energy at which ε₁ rises through zero with an ε₂ under 2, or under 5 if that zero is sharp. The strongest peak of energy loss can lie far higher. Over 8 eV ε₁ often grazes zero, so the plasmon can be many eV wide, and another zero could have counted. Its energy hasn't been tested against measurement."], "structure": {"cell": {"a": 12.57, "b": 3.976, "c": 12.531, "beta": 113.6}, "sites": [["Pt", "4i", 0.1214, 0, 0.3727], ["Pt", "4i", 0.3753, 0, 0.1263], ["Te", "4i", 0.1109, 0, 0.7258], ["Te", "4i", 0.1429, 0, 0.0243], ["Te", "4i", 0.3549, 0, 0.4769], ["Se", "4i", 0.4014, 0, 0.7685]], "relaxed_in": "r²SCAN+rVV10", "starting_structure": "a calculated one from the Alexandria database"}, "values": {"unscreened_plasma_energy_of_free_electrons_eV": 3.21, "least_unscreened_plasma_energy_over_polarisations_eV": 3.12, "polarisation_of_plasmon_and_onset": "none, as they are those of the mean ε", "lowest_plasmon_eV": 19.67, "interband_onset_eV": null, "reflectance_percent": {"450 nm": 62, "550 nm": 60, "633 nm": 59, "650 nm": 59}, "permittivity_at_633_nm": {"ε1": -0.05, "ε2": 28}, "interband_ε2": {"0.5 eV": 26, "0.75 eV": 33, "1 eV": 45, "1.25 eV": 38, "1.5 eV": 29, "2 eV": 28, "3 eV": 12, "5 eV": 6.8}, "plasmonic_quality_−ε1/ε2_at_633_nm": 0.0, "colour_CIELAB": {"L*": 82, "a*": -1, "b*": -1, "C*": 2}, "sunlight_absorbed_by_an_opaque_piece_percent": 40, "daylight_through_a_10_nm_film_percent": 17, "width_of_hyperbolic_range_eV": 0.0, "absorption_of_a_small_sphere_in_water_um2_per_um3": {"400 to 700 nm": 13, "700 to 1350 nm": 4.0}, "mean_interband_ε2_from_800_to_2500_nm": 35}, "ground_state": {"method": "r²SCAN+rVV10", "program": "dft", "energy_above_hull_meV_per_atom": 16, "magnetic_order": "none"}, "notes_on_the_results": {"notes": ["The free electrons' plasma energy is 3.21 eV (3.3 along b, 3.2 at 18° from c and 3.1 at 42° from a). The mean ε₁ first rises through zero at 0.53 eV, but with an ε₂ of 33 that is too damped to count as a plasmon. The lowest zero that is sharp, or has little loss, is the plasmon at 19.67 eV.", "Up to 8 eV, the mean ε₂ of the transitions between bands has local peaks of 45 at 1.0 eV and 8.0 at 4.6 eV. It is already over 1 at 0.3 eV, the lowest energy that is looked at, so no onset is given. A clear window, in which it stays under 1 just above the plasmon, is looked for only where the plasmon lies under 5 eV.", "At 633 nm, by axis, ε is −3.9 + 30i along b, −3.5 + 30i at 54° from c and 7.3 + 24i at 30° from a. Depending on the polarisation, the reflectance runs from 53 to 62%, a contrast of 10 points by the unrounded values.", "Between 0.5 and 5 eV, a small sphere of it in water absorbs with its most prominent peak at 3.97 eV, where its cross-section for each volume is 67 μm² per μm³ and ε is −1.7 + 5.6i for the polarisation that absorbs most. The sphere's plasmon needs ε₁ near −3.5 and a small ε₂.", "From 5.39 eV to 6.46 eV, ε₁ is negative for one polarisation and positive for another, and that is the widest of several such stretches. But to count as hyperbolic it has to be larger in size than ε₂ in both, and no such range is 0.05 eV wide. Within that stretch it comes nearest at 5.77 eV, where ε is −0.40 + 6.0i at 31° from a and 0.41 + 6.2i along b."]}, "run_times": {"this_property": ["r²SCAN+rVV10 single point with independent-particle optics (12 atoms, 240 k-points, 202 bands, k·p interpolation between the k-points): 95 s on 16 vCPUs (AMD EPYC)."]}}